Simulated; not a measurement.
{"title": "The resistivity that dilute Hf adds to Nb", "method": "Plane-wave PAW DFT in our DFT code, at 570 eV with a Fermi–Dirac smearing of 0.1 eV. In a small cell of 64 sites, r²SCAN relaxed each defect from one or more shaken starts with no symmetry, and the lowest end was searched for lower electronic and magnetic states in each functional but LAK, which is run without spin, and only where r²SCAN finds no moment. A moment that gains under 0.01 eV is dropped. That form, and up to two within 0.2 eV of it, were then relaxed with their symmetry held in a large cell of 216 sites at the crystal's own lattice, which chose between them. The resistivity is that of a lone defect in the infinite metal, to all orders in the large cell's self-consistent potential (on 4×4×4 k-points), and is averaged over its equivalent sites and orientations. One at.% is one defect for each 100 of the crystal's atoms. PBEsol, RPBE and LAK take the same structure, scaled to their own volume of the crystal. It's the cold, dilute limit, with no phonons, clusters or Kondo effect, and with no spin–orbit coupling unless that is named.", "our tests": "In our r²SCAN tests on about ten symmetric defects in six good metals, a denser mesh or a smearing of 0.04 eV changed the resistivity by at most 2%, and a cell of half the size by at most 4% (or 5% for one very weak scatterer). On 28 impurities' places, about twice as many fresh starts of the same kinds found nothing lower by more than about 0.01 eV, but other kinds of start often did. The functionals' spread is no bound on the error. Where H, B, C, N, O, F, P, S, Cl or Ar stands for a host atom, it was also searched from farther off that site. That found a lower form or pair at about one site in five, as their records say. Other guests had that search only in a few roomy hosts. About 600 of the searched sites also had a wider search in VASP, which led to a still lower form or pair at about 4% of them, so some of the rest probably have one too.", "lab check": "This method passed its lab check on elemental metals. The main method differed from the measured residual resistivities of 67 solutes and vacancies, in 12 elemental metals, by 30% on average, where our limit for passing is 35%. The 6 vacancies were off by a factor of 1.6 on average (5 too high), and the 12 solutes in cobalt by a factor of 1.6 on average (11 too low). The worst was a magnetic solute, too low by a factor of 4.9 in r²SCAN, but within a quarter in three other functionals. The main method differed from 6 less certain values, among them Ru's only two, by a factor of 2.3 on average. We found no measurement for Rh, Ir or a compound.", "host": {"formula": "Nb", "structure": "bcc", "space group": "Im-3m (229)", "a, b and c in r²SCAN, Å": [3.304, 3.304, 3.304]}, "defects": [{"defect": "Hf on the Nb site", "the added resistivity in the dilute limit, in µΩ·cm per at.%, as a mean over directions": {"r²SCAN": 1.01, "PBEsol": 0.924, "RPBE": 1.02, "LAK": 1.18}, "the methods' range, as % of their mean": 25, "that resistivity from the small cell, in r²SCAN": {"relaxed": 1.14, "with the host's atoms left on their sites": 0.436, "relaxed, with spin–orbit coupling": 1.21}, "the relaxed defect, in r²SCAN": {"nearest atoms' distances from it, Å (and those of their sites in the perfect crystal)": ["8 Nb at 2.93 (2.86)", "6 Nb at 3.29 (3.30)"], "largest move of a host atom, Å": 0.06, "swelling of the crystal at a fixed number of sites, Å³, from the stress": 3.8, "Bader charge, e": 0.73}, "search": {"starts": 1}}], "series": ["The resistivity of Hf in place of an atom in conductors for wiring", "The resistivity of foreign atoms on the Nb site of Nb"], "structures, in r²SCAN": {"crystal": {"primitive vectors, Å": [[-1.6522, 1.6522, 1.6522], [1.6522, -1.6522, 1.6522], [1.6522, 1.6522, -1.6522]], "atoms, Å": ["Nb 0 0 0"], "supercell, in primitive vectors": [[6, 0, 0], [0, 6, 0], [0, 0, 6]]}, "Hf on the Nb site": {"place in the crystal, Å": [0.0, 0.0, 0.0], "nearest atoms, from there": ["Hf 0 0 0", "Nb 1.69 1.69 -1.69", "Nb -1.69 -1.69 1.69", "Nb 1.69 -1.69 1.69", "Nb -1.69 1.69 -1.69", "Nb -1.69 1.69 1.69", "Nb 1.69 1.69 1.69", "Nb 1.69 -1.69 -1.69", "Nb -1.69 -1.69 -1.69", "Nb 3.287 0 0", "Nb -3.287 0 0", "Nb 0 3.287 0", "Nb 0 0 3.287", "Nb 0 -3.287 0", "Nb 0 0 -3.287", "Nb 0 -3.313 3.313", "Nb 0 3.313 -3.313", "Nb -3.313 0 3.313", "Nb 3.313 3.313 0", "Nb 3.313 0 3.313", "Nb -3.313 3.313 0", "Nb 0 3.313 3.313", "Nb 0 -3.313 -3.313", "Nb 3.313 0 -3.313", "Nb 3.313 -3.313 0", "Nb -3.313 0 -3.313", "Nb -3.313 -3.313 0"]}}, "run_times": ["r²SCAN relaxation of the perfect crystal in our DFT code (1 atoms): 4 s on 8 vCPUs (AMD EPYC).", "r²SCAN relaxations from several starts, without symmetry, in our DFT code (64 atoms): 1,220 s on 16 vCPUs (Intel Xeon).", "r²SCAN search for lower electronic states in our DFT code (64 atoms): 1,514 s on 16 vCPUs (Intel Xeon Platinum 8488C).", "PBEsol stresses of the perfect crystal, for its volume, in our DFT code (1 atoms): 7 s on 8 vCPUs (AMD EPYC).", "PBEsol search for lower electronic states in our DFT code (64 atoms): 227 s on 16 vCPUs (Intel Xeon 6975P-C).", "RPBE stresses of the perfect crystal, for its volume, in our DFT code (1 atoms): 7 s on 8 vCPUs (AMD EPYC).", "RPBE search for lower electronic states in our DFT code (64 atoms): 203 s on 16 vCPUs (Intel Xeon 6975P-C).", "r²SCAN relaxation in our DFT code (216 atoms): 223 s on 16 vCPUs (Intel Xeon).", "r²SCAN residual resistivity in our DFT code, 3 runs (64 to 216 atoms): 57 to 1,256 s each on 16 vCPUs (AMD EPYC, AMD EPYC 9755, Intel Xeon 6975P-C).", "PBEsol residual resistivity in our DFT code (216 atoms): 841 s on 16 vCPUs (AMD EPYC 9755).", "RPBE residual resistivity in our DFT code (216 atoms): 639 s on 16 vCPUs (Intel Xeon 6975P-C).", "LAK stresses of the perfect crystal, for its volume, in our DFT code (1 atoms): 10 s on 8 vCPUs (AMD EPYC).", "LAK residual resistivity in our DFT code, in which at least one calculation stopped for want of memory: 354 s on 16 vCPUs (Intel Xeon 6975P-C).", "LAK residual resistivity in our DFT code (216 atoms): 37 s on one H100.", "r²SCAN+SOC residual resistivity in our DFT code (64 atoms): 809 s on 16 vCPUs (Intel Xeon 6975P-C).", "r²SCAN single point on the perfect supercell in our DFT code, 2 runs (64 to 216 atoms): 40 to 60 s each on 16 vCPUs (AMD EPYC, Intel Xeon).", "PBEsol single point on the perfect supercell in our DFT code (216 atoms): 57 s on 16 vCPUs (AMD EPYC).", "RPBE single point on the perfect supercell in our DFT code (216 atoms): 57 s on 16 vCPUs (AMD EPYC).", "r²SCAN stresses of the perfect crystal, for its volume, in our DFT code (1 atoms): 8 s on 8 vCPUs (AMD EPYC)."]}